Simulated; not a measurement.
{"formula": "LiHfPd6", "space_group": "P4/mmm", "property": "orbital make-up of the electronic states", "method": {"name": "r²SCAN, with Löwdin's projections of the states", "program": "our DFT code", "known_error": "In our tests on 61 crystals, our DFT code and VASP agreed within 0.05 eV on a centre and 1 point on a share nine times in ten, but another choice of orbitals often changes a share by 10 to 60% of itself, and typically moves a centre by 0.1 eV, or by 0.3 for an early metal's d and 0.7 for a metal's p."}, "notes": ["Our DFT code projects the states on free atoms' orbitals, made orthogonal by Löwdin's method, and our own script averages over energy, so counts and shares are approximate.", "A shell's centre is the mean energy of the middle 80% of its filled states, over all its element's atoms, and its marks are the means around their 10% and 90% points. Its count includes its share of the bonds, so a formally empty shell has one too.", "Energies are from the Fermi level, and states are counted down to −12 eV, or −17 for Hf 5d. A shell may have gaps between its marks, so its centre is a mean and needn't be a level. Weight in a distant band can pull a mark far out, and the centre too.", "Densities of states are of both spins, and are converged to about 5%, except beside narrow peaks and in dips. Those at the Fermi level are averaged over about 0.1 eV, so beside a steep edge they take in its tail.", "The rest of the states lies in shells that aren't named, such as most elements' outer s, or in no orbital, as between the atoms. Most metals' empty p shells aren't projected on, so their neighbours' counts and shares take in part of that weight.", "These states are calculated without spin–orbit coupling, which would split Hf 5d."], "values": {"filled_shells": {"Hf 5d": {"electrons_per_atom": 2.7, "centre_eV": -3.15, "lower_mark_eV": -4.8, "upper_mark_eV": -0.7}, "Pd 4d": {"electrons_per_atom": 9.3, "centre_eV": -2.7, "lower_mark_eV": -4.5, "upper_mark_eV": -0.9}}, "states_at_the_fermi_level_per_eV_per_atom": 0.83, "mean_states_per_eV_per_atom_in_ranges_from_the_fermi_level": {"−1.5 to 0 eV": 1.15, "−0.3 to 0 eV": 1.01, "0 to 0.3 eV": 0.56, "0 to 1.5 eV": 0.23}, "shares_at_the_fermi_level_percent": {"Pd 4d": 67, "Hf 5d": 11, "the rest": 22}, "states_at_the_fermi_level_per_eV_per_atom_of_its_element": {"Hf 5d": 0.76, "Pd 4d": 0.74}}, "structure": {"cell": {"a": 5.605, "c": 3.868}, "sites": [["Li", "1a", 0, 0, 0], ["Hf", "1c", 0.5, 0.5, 0], ["Pd", "2f", 0, 0.5, 0], ["Pd", "4k", 0.2485, 0.2485, 0.5]], "relaxed_in": "r²SCAN", "starting_structure": "a calculated one from the Alexandria database"}, "ground_state": {"method": "r²SCAN", "program": "our DFT code", "energy_above_hull_meV_per_atom": 14, "magnetic_order": "none"}, "notes_on_the_results": {"notes": ["Within 1.5 eV of the Fermi level the density of states, per eV and atom and averaged over about 0.1 eV, is highest (1.89) at the lower end of that range. Within 1.5 eV of the Fermi level it is lowest (0.093) at +1.35 eV."]}, "run_times": {"this_property": ["Our DFT code, r²SCAN single point with density of states (8 atoms, 441 k-points, 2,448-point k-mesh for the density of states): 40 s on 16 vCPUs (Intel Xeon)."]}}